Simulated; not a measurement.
{"formula": "ZrPt", "space_group": "Cmcm", "property": "phonon-limited electrical resistivity", "method": {"name": "An attempt at harmonic phonons and their coupling to the electrons by linear response in r²SCAN, without spin–orbit coupling", "program": "dft", "known_error": "In our tests, several metals that have been made had an imaginary phonon in PBEsol, and of the 48 that didn't, three had one in r²SCAN."}, "structure": {"cell": {"a": 3.441, "b": 10.397, "c": 4.28}, "sites": [["Zr", "4c", 0, 0.1411, 0.25], ["Pt", "4c", 0, 0.4077, 0.25]], "relaxed_in": "r²SCAN", "starting_structure": "a calculated one from the Materials Project"}, "values": {"resistivity_300K_microohm_cm": null}, "ground_state": {"method": "r²SCAN", "program": "dft", "energy_above_hull_meV_per_atom": 0, "magnetic_order": "none"}, "notes_on_the_results": {"notes": ["No value is given. In r²SCAN it has an imaginary harmonic phonon, of 2.2i meV at q = (0.5, 0.5, 0.5) in the reciprocal axes of the cell that is given. The crystal may distort, or be held by its atoms' own motion, or the functional may be wrong. A mode this small can also come from too few k-points. Over the two modes of that frequency, Pt has 57% of the atoms' mean square displacement and Zr 43%. That displacement is 58% along a and 41% along c. Of the mean square motion between Pt and its nearest neighbours (Zr and Pt), 4% is along the bonds and the rest across them. The interpolated phonons have a larger imaginary one, of 3.3i meV at q = (0.46, 0, 0.46) in the reciprocal axes of the cell that is given, which may be a real instability or the interpolation's fault. There were 2 runs, in which the phonons' mesh, the k-points and the Fermi surface's mesh stood for supercells of the following widths. At 13, 39 and 103 Å, some phonons came out imaginary between the calculated wavevectors. At 15, 29 and 117 Å, a calculated phonon was imaginary, at 2.2i meV. Spin–orbit coupling is left out, which may matter with Pt."]}, "run_times": {"this_property": ["r²SCAN single point (4 atoms, 144 k-points): 7 s on 4 vCPUs (AMD EPYC).", "r²SCAN relaxation (4 atoms, 480 k-points, 5 steps): 14 s on 4 vCPUs (AMD EPYC).", "r²SCAN relaxation (4 atoms, 3,000 k-points, 6 steps): 17 s on 16 vCPUs (AMD EPYC).", "r²SCAN DFPT electron–phonon coupling with its ground state, Boltzmann resistivity and Eliashberg equations, stopped early after an imaginary phonon, 2 runs (4 atoms, 36-point q-mesh): 8.0 min (288 k-points) and 36 min (972 k-points) on 60 vCPUs (AMD EPYC).", "Together these used 44 vCPU-hours."]}}